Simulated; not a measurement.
{"material": "CoAl(110) on MoSi-ended Mo₅Si₃(110) (W₅Si₃ structure)", "family": "metal films on silicides and a germanide", "design": {"metal": "CoAl(110)", "substrate": "Mo5Si3(110):MoSi"}, "interface": "CoAl(110) on MoSi-ended Mo₅Si₃(110) (W₅Si₃ structure)", "metal_structure": "caesium chloride", "model": "A clean film on a clean face, at 0 K. It is strained to a common cell with at least six of its atoms to a layer, and never to a smaller one or a multiple of that, even where the two lattices match, so it usually meets the face at many different sites. The work of adhesion is the work to part them, or twice the metal's surface energy if that is less. The contact angle follows from it by the Young–Dupré equation.", "method": "r²SCAN+rVV10 with PAW at 450 eV, in the DFT code. The learned potential PET-MAD searched for the face's reconstruction and the film's placing, and DFT relaxed the lowest that it found, with the ceramic's lower half held and the film's outer layers rigid. There is no dipole correction. Each material's crystal and surface energy, and an insulator's band edges, were calculated once beforehand, and aren't among this design's timed runs.", "check_against_measurements": {"summary": "No measurement of wetting was found for these crystals, so the values are unchecked. On insulating oxides and halides, the same method's changes were 0.73 J/m² off, against 0.84 for predicting none.", "properties": {}}, "warnings": ["This face's ending names its highest atoms, or an ionic crystal's highest cation, which needn't make up its whole outer plane.", "The film is perfectly ordered, and none of its elements is let gather at a face. Its contact angle is only formal."], "work_of_adhesion_J_per_m2": 4.02, "work_to_part_J_per_m2": 4.02, "work_to_part_before_sides_relax_J_per_m2": 4.78, "work_to_part_by_PET_MAD_J_per_m2": 3.41, "given_back_as_sides_relax_J_per_m2": {"film": 0.54, "ceramic": 0.22}, "contact_angle_degrees": 60, "metal_surface_energy_J_per_m2": 2.67, "ceramic_surface_energy_mean_of_both_faces_J_per_m2": 2.82, "first_layer_above_highest_ceramic_atom_angstrom": 1.91, "first_layer_to_nearest_ceramic_atom": {"Al–Mo": {"least_angstrom": 2.4, "mean_angstrom": 2.7, "film_atoms": 6, "film_atoms_near_the_least": 3, "near_means_within_angstrom": 0.35}, "Al–Si": {"least_angstrom": 2.48, "mean_angstrom": 3.16, "film_atoms": 6, "film_atoms_near_the_least": 3, "near_means_within_angstrom": 0.35}, "Co–Mo": {"least_angstrom": 2.22, "mean_angstrom": 2.66, "film_atoms": 6, "film_atoms_near_the_least": 2, "near_means_within_angstrom": 0.35}, "Co–Si": {"least_angstrom": 2.28, "mean_angstrom": 3.1, "film_atoms": 6, "film_atoms_near_the_least": 3, "near_means_within_angstrom": 0.35}}, "in_the_top_angstrom_of_a_cell_of_the_bare_face": "1 Si and 2 Mo", "area_angstrom2": 66.5, "film_principal_strains": [0.0006, -0.0138], "angle_as_laid_between_film_shortest_in_plane_bond_and_face_shortest_repeat_degrees": 0.0, "k_mesh": [5, 2, 1], "crystals": ["Mo₅Si₃ is indexed in I4/mcm, with a = 9.626 Å, c = 4.884 Å, as DFT relaxed it. It started from the Crystallography Open Database's entry 1537674, which PET-MAD relaxed first.", "CoAl is indexed in Pm-3m, with a = 2.818 Å, as DFT relaxed it. It started from the Materials Project's entry mp-284, which PET-MAD relaxed first."], "structure_relaxed_by_PET_MAD": {"cell_angstrom": [[1.649, -4.597, 0.0], [12.814, 4.597, 0.0], [0.0, 0.0, 31.553]], "elements": ["Mo", "Mo", "Mo", "Mo", "Si", "Si", "Mo", "Mo", "Mo", "Mo", "Mo", "Mo", "Mo", "Mo", "Si", "Si", "Si", "Si", "Mo", "Mo", "Mo", "Mo", "Si", "Si", "Mo", "Mo", "Mo", "Mo", "Si", "Si", "Si", "Si", "Mo", "Mo", "Mo", "Mo", "Si", "Si", "Mo", "Mo", "Mo", "Mo", "Mo", "Mo", "Mo", "Mo", "Si", "Si", "Si", "Si", "Mo", "Mo", "Mo", "Mo", "Si", "Si", "Mo", "Mo", "Mo", "Mo", "Si", "Si", "Si", "Si", "Al", "Al", "Al", "Al", "Al", "Al", "Co", "Co", "Co", "Co", "Co", "Co", "Al", "Al", "Al", "Al", "Al", "Al", "Co", "Co", "Co", "Co", "Co", "Co", "Al", "Al", "Al", "Al", "Al", "Al", "Co", "Co", "Co", "Co", "Co", "Co", "Al", "Al", "Al", "Al", "Al", "Al", "Co", "Co", "Co", "Co", "Co", "Co"], "positions_angstrom": [[11.773, 1.56, 17.961], [6.154, -2.976, 18.075], [9.086, 0.65, 17.916], [3.524, -3.937, 17.854], [11.386, -1.289, 18.004], [3.988, -1.164, 17.98], [7.342, 2.65, 17.149], [1.719, -1.948, 17.125], [13.583, -0.281, 17.154], [6.316, -0.335, 17.179], [10.009, 2.292, 15.647], [4.437, -2.299, 15.671], [10.848, -0.021, 15.681], [3.634, -0.006, 15.652], [12.604, 1.935, 15.661], [7.03, -2.667, 15.707], [8.243, 0.355, 15.631], [2.668, -4.227, 15.596], [11.852, 4.251, 14.329], [6.273, -0.347, 14.326], [8.993, -1.965, 14.336], [1.768, -1.953, 14.33], [9.597, 3.454, 13.366], [4.029, -1.161, 13.364], [9.166, 0.691, 13.265], [3.59, -3.903, 13.256], [11.702, 1.599, 13.272], [4.478, 1.606, 13.278], [0.406, -1.149, 12.266], [7.64, -1.149, 12.268], [1.234, -3.445, 12.266], [6.816, 1.15, 12.268], [10.887, 3.906, 11.251], [5.305, -0.691, 11.251], [8.334, 2.99, 11.251], [2.751, -1.607, 11.251], [10.435, 1.149, 11.127], [3.203, 1.149, 11.127], [8.165, 0.335, 10.202], [0.934, 0.335, 10.202], [12.705, 1.964, 10.202], [5.474, 1.964, 10.202], [10.842, 0.014, 8.844], [3.611, 0.014, 8.844], [10.028, 2.284, 8.844], [4.446, -2.312, 8.844], [11.753, 4.216, 8.858], [6.171, -0.381, 8.858], [7.468, 2.679, 8.858], [1.886, -1.918, 8.858], [12.659, 1.947, 7.512], [5.428, 1.947, 7.512], [8.211, 0.352, 7.512], [2.629, -4.245, 7.512], [10.436, 1.149, 6.442], [3.204, 1.149, 6.442], [8.347, 2.994, 6.526], [2.764, -1.603, 6.526], [10.875, 3.901, 6.526], [5.292, -0.696, 6.526], [1.237, -3.448, 5.5], [6.819, 1.149, 5.5], [0.412, -1.149, 5.5], [7.644, -1.149, 5.5], [15.042, -0.916, 19.666], [26.35, 1.53, 20.366], [16.717, 1.628, 20.162], [21.481, 1.469, 19.728], [19.942, -0.723, 19.996], [23.014, 3.888, 20.11], [17.5, -0.687, 20.002], [15.913, -3.194, 19.762], [19.121, 1.559, 20.335], [23.973, 1.624, 20.067], [22.314, -0.832, 19.821], [25.432, 3.826, 19.915], [16.694, -1.924, 21.972], [13.513, 0.381, 22.007], [18.269, 0.354, 22.114], [23.091, 0.407, 22.002], [19.924, 2.765, 22.088], [24.705, 2.735, 22.09], [15.872, 0.368, 22.042], [14.332, -1.867, 22.099], [19.129, -1.889, 22.098], [22.295, 2.689, 22.037], [20.717, 0.421, 22.054], [25.512, 0.392, 22.144], [15.097, -0.746, 24.061], [26.324, 1.552, 24.061], [16.682, 1.552, 24.061], [21.504, 1.552, 24.061], [19.918, -0.746, 24.061], [23.09, 3.85, 24.061], [17.507, -0.746, 24.061], [15.921, -3.045, 24.061], [19.093, 1.552, 24.061], [23.914, 1.552, 24.061], [22.328, -0.746, 24.061], [25.5, 3.85, 24.061], [16.714, -1.895, 26.053], [13.479, 0.403, 26.053], [18.3, 0.403, 26.053], [23.121, 0.403, 26.053], [19.886, 2.701, 26.053], [24.707, 2.701, 26.053], [15.89, 0.403, 26.053], [14.304, -1.895, 26.053], [19.124, -1.895, 26.053], [22.296, 2.701, 26.053], [20.71, 0.403, 26.053], [25.532, 0.403, 26.053]]}, "structure_relaxed_by_DFT": {"cell_angstrom": [[1.649, -4.597, 0.0], [12.814, 4.597, 0.0], [0.0, 0.0, 31.553]], "elements": ["Mo", "Mo", "Mo", "Mo", "Si", "Si", "Mo", "Mo", "Mo", "Mo", "Mo", "Mo", "Mo", "Mo", "Si", "Si", "Si", "Si", "Mo", "Mo", "Mo", "Mo", "Si", "Si", "Mo", "Mo", "Mo", "Mo", "Si", "Si", "Si", "Si", "Mo", "Mo", "Mo", "Mo", "Si", "Si", "Mo", "Mo", "Mo", "Mo", "Mo", "Mo", "Mo", "Mo", "Si", "Si", "Si", "Si", "Mo", "Mo", "Mo", "Mo", "Si", "Si", "Mo", "Mo", "Mo", "Mo", "Si", "Si", "Si", "Si", "Al", "Al", "Al", "Al", "Al", "Al", "Co", "Co", "Co", "Co", "Co", "Co", "Al", "Al", "Al", "Al", "Al", "Al", "Co", "Co", "Co", "Co", "Co", "Co", "Al", "Al", "Al", "Al", "Al", "Al", "Co", "Co", "Co", "Co", "Co", "Co", "Al", "Al", "Al", "Al", "Al", "Al", "Co", "Co", "Co", "Co", "Co", "Co"], "positions_angstrom": [[11.771, 1.533, 17.926], [6.139, -2.97, 18.044], [9.109, 0.616, 17.865], [3.514, -3.939, 17.816], [11.388, -1.32, 17.979], [3.99, -1.167, 17.936], [7.316, 2.656, 17.144], [1.675, -1.975, 17.128], [13.587, -0.292, 17.104], [6.332, -0.326, 17.151], [9.989, 2.271, 15.64], [4.427, -2.299, 15.628], [10.832, -0.044, 15.654], [3.622, -0.013, 15.632], [12.569, 1.918, 15.636], [7.012, -2.68, 15.691], [8.227, 0.36, 15.589], [2.681, -4.224, 15.562], [11.845, 4.249, 14.338], [6.256, -0.358, 14.302], [8.987, -1.963, 14.322], [1.753, -1.954, 14.329], [9.601, 3.437, 13.369], [4.014, -1.15, 13.362], [9.156, 0.686, 13.254], [3.574, -3.9, 13.242], [11.712, 1.603, 13.251], [4.5, 1.614, 13.27], [0.408, -1.15, 12.263], [7.645, -1.151, 12.259], [1.233, -3.447, 12.266], [6.82, 1.148, 12.262], [10.887, 3.906, 11.251], [5.305, -0.691, 11.251], [8.334, 2.99, 11.251], [2.751, -1.607, 11.251], [10.435, 1.149, 11.127], [3.203, 1.149, 11.127], [8.165, 0.335, 10.202], [0.934, 0.335, 10.202], [12.705, 1.964, 10.202], [5.474, 1.964, 10.202], [10.842, 0.014, 8.844], [3.611, 0.014, 8.844], [10.028, 2.284, 8.844], [4.446, -2.312, 8.844], [11.753, 4.216, 8.858], [6.171, -0.381, 8.858], [7.468, 2.679, 8.858], [1.886, -1.918, 8.858], [12.659, 1.947, 7.512], [5.428, 1.947, 7.512], [8.211, 0.352, 7.512], [2.629, -4.245, 7.512], [10.436, 1.149, 6.442], [3.204, 1.149, 6.442], [8.347, 2.994, 6.526], [2.764, -1.603, 6.526], [10.875, 3.901, 6.526], [5.292, -0.696, 6.526], [1.237, -3.448, 5.5], [6.819, 1.149, 5.5], [0.412, -1.149, 5.5], [7.644, -1.149, 5.5], [15.053, -0.898, 19.644], [26.352, 1.542, 20.321], [16.724, 1.637, 20.112], [21.489, 1.492, 19.702], [19.958, -0.72, 19.951], [23.027, 3.904, 20.066], [17.509, -0.67, 19.953], [15.915, -3.183, 19.759], [19.125, 1.568, 20.261], [23.97, 1.629, 20.0], [22.328, -0.806, 19.795], [25.439, 3.837, 19.871], [16.708, -1.909, 21.931], [13.514, 0.394, 21.97], [18.278, 0.374, 22.061], [23.098, 0.414, 21.961], [19.928, 2.773, 22.036], [24.714, 2.737, 22.035], [15.874, 0.38, 21.977], [14.345, -1.853, 22.036], [19.136, -1.87, 22.04], [22.302, 2.695, 21.973], [20.722, 0.435, 21.998], [25.519, 0.394, 22.082], [15.105, -0.736, 24.01], [26.332, 1.563, 24.01], [16.69, 1.563, 24.01], [21.512, 1.563, 24.01], [19.926, -0.736, 24.01], [23.098, 3.861, 24.01], [17.515, -0.736, 24.01], [15.929, -3.034, 24.01], [19.101, 1.563, 24.01], [23.922, 1.563, 24.01], [22.336, -0.736, 24.01], [25.508, 3.861, 24.01], [16.722, -1.885, 26.003], [13.487, 0.413, 26.003], [18.308, 0.413, 26.003], [23.129, 0.413, 26.003], [19.894, 2.712, 26.003], [24.715, 2.712, 26.003], [15.898, 0.413, 26.003], [14.312, -1.885, 26.003], [19.132, -1.885, 26.003], [22.304, 2.712, 26.003], [20.718, 0.413, 26.003], [25.54, 0.413, 26.003]]}, "run_times": ["search of a film's placings with PET-MAD (112 atoms): 87 s on 16 vCPUs (AMD EPYC).", "r²SCAN+rVV10 relaxation of a slab, 5 runs (48 to 112 atoms): 52 to 299 s each on 16 vCPUs (AMD EPYC, Intel Xeon)."]}